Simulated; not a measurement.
{"formula": "CuGa2", "space_group": "P4/mmm", "property": "orbital make-up of the electronic states", "method": {"name": "r²SCAN, with Löwdin's projections of the states", "program": "our DFT code", "known_error": "In our tests on 61 crystals, our DFT code and VASP agreed within 0.05 eV on a centre and 1 point on a share nine times in ten, but another choice of orbitals often changes a share by 10 to 60% of itself, and typically moves a centre by 0.1 eV, or by 0.3 for an early metal's d and 0.7 for a metal's p."}, "notes": ["Our DFT code projects the states on free atoms' orbitals, made orthogonal by Löwdin's method, and our own script averages over energy, so counts and shares are approximate.", "A shell's centre is the mean energy of the middle 80% of its filled states, over all its element's atoms, and its marks are the means around their 10% and 90% points. Its count includes its share of the bonds, so a formally empty shell has one too.", "Energies are from the Fermi level, and states are counted down to −12 eV, or −17 for Ga 4s and Ga 4p. A shell may have gaps between its marks, so its centre is a mean and needn't be a level. Weight in a distant band can pull a mark far out, and the centre too.", "Densities of states are of both spins, and are converged to about 5%, except beside narrow peaks and in dips. Those at the Fermi level are averaged over about 0.1 eV, so beside a steep edge they take in its tail.", "The rest of the states lies in shells that aren't named, such as most elements' outer s, or in no orbital, as between the atoms. Most metals' empty p shells aren't projected on, so their neighbours' counts and shares take in part of that weight.", "The remaining notes are on the crystal's structure and ground state.", "A real form can lie above another if it is made at high pressure or temperature. DFT can also misrank two forms, as r²SCAN puts rutile above anatase, and hcp Co above bcc."], "values": {"filled_shells": {"Cu 3d": {"electrons_per_atom": 9.7, "centre_eV": -3.91, "lower_mark_eV": -5.1, "upper_mark_eV": -2.9}, "Ga 4s": {"electrons_per_atom": 1.1, "centre_eV": -6.67, "lower_mark_eV": -10.3, "upper_mark_eV": -1.8}, "Ga 4p": {"electrons_per_atom": 2.2, "centre_eV": -4.06, "lower_mark_eV": -9.0, "upper_mark_eV": -0.8}}, "states_at_the_fermi_level_per_eV_per_atom": 0.23, "mean_states_per_eV_per_atom_in_ranges_from_the_fermi_level": {"−1.5 to 0 eV": 0.3, "−0.3 to 0 eV": 0.24, "0 to 0.3 eV": 0.25, "0 to 1.5 eV": 0.24}, "shares_at_the_fermi_level_percent": {"Ga 4p": 64, "Ga 4s": 17, "Cu 3d": 12, "the rest": 7}, "states_at_the_fermi_level_per_eV_per_atom_of_its_element": {"Cu 3d": 0.085, "Ga 4s": 0.06, "Ga 4p": 0.22}}, "structure": {"cell": {"a": 2.815, "c": 5.749}, "sites": [["Cu", "1a", 0, 0, 0], ["Ga", "2h", 0.5, 0.5, 0.2833]], "relaxed_in": "r²SCAN", "starting_structure": "a measured one from the Crystallography Open Database"}, "ground_state": {"method": "r²SCAN", "program": "our DFT code", "energy_above_hull_meV_per_atom": 20, "magnetic_order": "none"}, "notes_on_the_results": {"notes": ["Within 1.5 eV of the Fermi level the density of states, per eV and atom and averaged over about 0.1 eV, is highest (0.40) at the lower end of that range. Within 1.5 eV of the Fermi level it is lowest (0.21) at +0.95 eV.", "The remaining notes are on the crystal's structure and ground state.", "The crystal lies 20 meV per atom above another structure of this formula, one built by analogy with a form of CuAl₂, in space group Fm-3m."]}, "run_times": {"this_property": ["Our DFT code, r²SCAN single point with density of states (3 atoms, 1,014 k-points, 6,348-point k-mesh for the density of states): 14 s on 4 vCPUs (AMD EPYC)."]}}